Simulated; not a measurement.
{"formula": "BaYCrO4", "space_group": "Pnma", "property": "refractive index and optical absorption", "method": {"name": "r²SCAN+U by independent particles, moved to HSE06's gap, without excitons, local fields, phonons or spin–orbit coupling", "program": "dft", "known_error": "We have no test on magnets, and in our tests on 54 other crystals with direct gaps over 1.2 eV, it missed the refractive index measured below the gap by 3% on average."}, "notes": ["In a magnet one shift for all transitions is crude, and those within an ion's own shell, which colour many such crystals, are missing.", "The onsets share the error of HSE06's gap. In our tests on 44 magnetic insulators of 3d metals, HSE06 missed the measured gap, mostly an edge of absorption, by 0.7 eV on average, and was usually too wide.", "Coordinates of k are in the reciprocal axes of the conventional cell.", "The remaining notes are on the crystal's structure and ground state.", "In our tests on oxides, the gap in r²SCAN with a U missed measured ones by 0.5 eV on average, and was about as often too wide as too narrow.", "r²SCAN+U can choose the wrong magnetic order, or give one to a crystal that really has none."], "values": {"refractive_index_at_long_wavelengths": 2.05, "electronic_permittivity": 4.21, "refractive_index_at_589_nm": 2.1, "refractive_index_at_589_nm_by_polarisation": {"along a": 2.1, "along b": 2.08, "along c": 2.11}, "birefringence_at_long_wavelengths": 0.024, "birefringence_at_589_nm": 0.03, "abbe_number": 28, "onset_of_direct_absorption_at_1_per_μm_eV": 3.2, "onset_above_band_gap_eV": 0.08, "onset_of_direct_absorption_at_10_per_μm_eV": 4.97, "direct_absorption_at_589_nm_per_μm": 0, "efficiency_of_an_ideal_solar_cell_0.5_μm_thick_by_direct_absorption_percent": 2.3}, "structure": {"cell": {"a": 13.047, "b": 5.681, "c": 10.207}, "sites": [["Ba", "4c", 0.0837, 0.25, 0.1023], ["Ba", "4c", 0.2915, 0.25, 0.8254], ["Y", "4c", 0.0859, 0.25, 0.4856], ["Y", "4c", 0.3566, 0.25, 0.1916], ["Cr", "4c", 0.0347, 0.25, 0.7821], ["Cr", "4c", 0.3105, 0.25, 0.4761], ["O", "4c", 0.2116, 0.25, 0.3245], ["O", "4c", 0.4145, 0.25, 0.6191], ["O", "8d", 0.0043, 0.0106, 0.6423], ["O", "8d", 0.1109, -0.0007, 0.8709], ["O", "8d", 0.2198, 0.0136, 0.5617]], "relaxed_in": "r²SCAN+U (U = 1 eV on Cr)", "starting_structure": "a guess, made by putting other elements into another crystal's structure, and relaxing or resizing it with learned potentials"}, "ground_state": {"method": "r²SCAN+U", "program": "dft", "energy_above_hull_meV_per_atom": 0, "magnetic_order": "antiferromagnetic"}, "notes_on_the_results": {"notes": ["Every transition is moved up by 1.32 eV, which makes the least direct gap 3.11 eV, as in HSE06. That is also its band gap.", "The transition across r²SCAN+U's least direct gap, at the zone-boundary point k = (0.5, 0, 0), is weak: its Kane energy 2|p|²/m is 0.03 eV, as a mean over polarisations (0.00 along a, 0.09 along b and 0.00 along c). The first transition at that point whose mean Kane energy is 1 eV or more lies 2.66 eV higher.", "Some polarisation reaches 1 per μm at 3.12 eV, and each has done so by 3.58 eV. But they don't all reach it at once until 3.77 eV. By axis, it is first reached at 3.58 eV along a, 3.12 eV along b and 3.19 eV along c.", "Up to 10 eV, the mean ε₂, smoothed by 0.1 eV, has peaks of 0.51 at 3.8 eV and 5.1 at 8.4 eV.", "Sunlight (AM1.5G) offers 1.3 mA/cm² above the band gap of 3.11 eV, of which a film 500 nm thick on a mirror, with no reflection at its front, absorbs 0.9. With only the radiative loss of a perfect absorber with that gap, a film's efficiency would be 2.3%."]}, "run_times": {"this_property": ["HSE06 single point with band energies (56 atoms, 8 k-points, bands at 4 k-points, spin-polarised): 2.3 min on 32 vCPUs (Intel Xeon).", "r²SCAN+U single point with independent-particle optics (56 atoms, 60 k-points, 30-point k-mesh for the optics, 519 bands, k·p interpolation between the k-points, spin-polarised): 4.2 min on 16 vCPUs (AMD EPYC).", "r²SCAN+U single point with independent-particle optics (56 atoms, 60 k-points, 1 k-point for the optics, 198 empty bands, spin-polarised): 4.0 min on 16 vCPUs (AMD EPYC).", "Together these used 3.4 vCPU-hours."]}}